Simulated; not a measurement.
{"what": "The passage of one Cd atom through monolayer 1T-ZrS₂ with no defect.", "series": ["Metals through monolayer 1T-ZrS₂ with no defect (the metal changes)", "Cd through openings in monolayer 1T-ZrS₂ (the opening changes)", "Cd through sheets with no defect (the sheet changes)"], "method": "Plane-wave PAW DFT in our DFT code, with a smooth cutoff about 390 eV, Gaussian smearing of 0.01 eV, a dipole correction and a search for lower electronic states at each minimum and top. Structures, and every value that names no other method, are from r²SCAN+rVV10 on Γ alone, at its own lattice constant. The values of HSE06+rVV10, rev-vdW-DF2, RPBE are single points at those structures, and not their own minima or saddles. HSE06's rVV10 has our DFT code's own fitted damping. RPBE has no dispersion. Each value under energies includes the change that r²SCAN+rVV10 gave on a Γ-centred 3×3 k-mesh. The periodic cell is neutral, with one guest, and the sheet free-standing, with no substrate, metal film or field. Energies are static, with no zero-point or thermal terms, and with collinear spin and no spin–orbit coupling.", "search": "The learned potential PET-MAD-S 1.6 proposed the structures: it dropped the atom on up to ten spots of each face (or of one, where they're alike) and put it at 16 random places in the sheet, all within 2.4 Å of the cell's middle, and relaxed 13 ways through, of which 1 had its minima relaxed in DFT. The minima and tops given here were then relaxed in r²SCAN+rVV10, with every atom free and the cell fixed, the tops by a climbing elastic band. The atom was also dropped on any of the usual sites that those lacked in r²SCAN+rVV10 itself. The path is the lowest over all those hops, which may be joined through copies by symmetry. Hops that looked far lower than the highest weren't climbed. No path was tried on which the atom stays behind in place of one of the sheet's, so a lower route may exist.", "lab_check": "The barriers are unchecked, as we found no measured one for a metal's passage through a known opening. Against related measurements, mostly on supported sheets or bulk crystals, r²SCAN+rVV10 missed two of our marks. Taking a top under the free atom's energy plus 0.3 eV as passable, it gave 4 of 5 reported outcomes (3 of them inferred with DFT's help), but not the only one that was blocked, Au at bilayer silica. For K on graphene it gave a binding 46% (0.46 eV) stronger, and a height just over 7% lower, than those on graphite, against marks of 25% and 7%. It met our marks on 6 bond lengths in graphene's holes (1.2% off on average; 4 are EXAFS fits of N-doped carbon powders) and on adatoms' sites and magnetism (5 of 6 right, but not Co's site).", "known_errors": "The search can miss a lower path or minimum. A second one, with other random starts and twice the effort, moved 5 of 58 random cases' barriers by over 0.1 eV: one down by 0.4 eV (53%), and four up by 8 to 14%. Another learned potential led DFT to a barrier over 0.1 eV lower in 2 of 27 (by 4 to 5%), and to such a deeper minimum in 1 of 28 (by 7% of its binding). Cells about twice as large moved 10 barriers by 0.05 eV on average (1.5% of their mean, but 45% of the smallest), and their binding energies by up to 7%, though the cases that depend most on the k-mesh weren't among them. In 4 cases VASP, on the same structures, differed by up to 0.02 eV in the barrier (at most 8%) and up to 0.13 eV in the binding energy (29% of that one).", "definitions": "A minimum counts if the guest has pulled none of the sheet's atoms from its place, or else only where no other was found. A landing is the lowest such one that an atom dropped from that side relaxed into, which can lie within the sheet, or at which the proposed paths stopped at over 1.9 Å from the middle on that side, if the way from there has the same top. A barrier is the path's top over that landing, so it leaves out the energy to get away again afterwards. The binding energy is the free atom's and the empty sheet's, less that of the deepest minimum that counts, which needn't lie on the path. A height is over the sheet's middle plane, as that lies about the atom. The solid metal is hcp Cd.", "doubts": ["Some of these results are doubtful; see the notes after them."], "empty_sheet": {"cell": "Zr16S32", "unstrained_lattice_constant_A": 3.678, "faces_are_alike": true, "widest_straight_channel_radius_to_the_nuclei_A": 1.21, "cell_moment_muB": {"r²SCAN+rVV10": 0.0, "HSE06+rVV10": 0.0, "rev-vdW-DF2": 0.0, "RPBE": 0.0}, "highest_filled_and_lowest_empty_level_from_the_upper_vacuum_eV": {"r²SCAN+rVV10": [-6.78, -5.27], "HSE06+rVV10": [-7.12, -5.12]}}, "free_atom_moment_muB": {"r²SCAN+rVV10": 0.0, "HSE06+rVV10": 0.0, "rev-vdW-DF2": 0.0, "RPBE": 0.0}, "outcome": "In r²SCAN+rVV10 the cell's moment is 0 μB at the upper landing and 2 at the top, so the barrier assumes that the spin changes freely on the way.", "energies": {"barrier_from_above_eV": {"r²SCAN+rVV10": 4.01, "HSE06+rVV10": 4.04, "rev-vdW-DF2": 3.9, "RPBE": 3.98}, "binding_energy_eV": {"r²SCAN+rVV10": 0.3, "HSE06+rVV10": 0.22, "rev-vdW-DF2": 0.18, "RPBE": -0.22}, "top_over_the_free_atom_eV": {"r²SCAN+rVV10": 3.71, "HSE06+rVV10": 3.81, "rev-vdW-DF2": 3.71, "RPBE": 4.2}, "deepest_minimum_over_the_solid_metal_eV": {"r²SCAN+rVV10": 1.03}, "top_over_the_solid_metal_eV": {"r²SCAN+rVV10": 5.03}}, "agreement": {"barrier_from_above": "The 4 functionals span 0.14 eV (3% of r²SCAN+rVV10's value), and agree on the sign.", "binding_energy": "The 4 functionals span 0.52 eV (173% of r²SCAN+rVV10's value), and differ in sign.", "top_over_the_free_atom": "The 4 functionals span 0.49 eV (13% of r²SCAN+rVV10's value), and agree on the sign."}, "rates": {"about": "log₁₀ of the passages a second of an atom at the upper landing, by Arrhenius's law with an assumed, and not calculated, attempt frequency of 10¹³ per second. It leaves out getting away on the far side, and the atom's leaving by easier ways.", "at_100_C": {"r²SCAN+rVV10": -41.2, "HSE06+rVV10": -41.6, "rev-vdW-DF2": -39.7, "RPBE": -40.8, "spread_in_decades": 1.9}, "at_400_C": {"r²SCAN+rVV10": -17.0, "HSE06+rVV10": -17.2, "rev-vdW-DF2": -16.2, "RPBE": -16.8, "spread_in_decades": 1.0}}, "landing_from_above": {"height_A": 3.64, "nearest_neighbours_A": {"S": [2.98, 2.98, 2.98]}, "guest_hirshfeld_moment_muB": 0.0, "guest_bader_charge_e": 0.35, "largest_move_of_a_sheet_atom_A": 0.11, "cell_moment_muB": {"r²SCAN+rVV10": 0.0, "HSE06+rVV10": 0.0, "rev-vdW-DF2": 0.0, "RPBE": 0.0}, "highest_filled_and_lowest_empty_level_from_the_upper_vacuum_eV": {"r²SCAN+rVV10": [-5.53, -5.09], "HSE06+rVV10": [-5.58, -4.94]}}, "top_of_the_path": {"height_A": 0.02, "nearest_neighbours_A": {"S": [2.43, 2.48], "Zr": [2.73, 2.78, 3.16, 3.37]}, "guest_hirshfeld_moment_muB": 0.01, "guest_bader_charge_e": 0.73, "sheet_bonds_opened": ["S–Zr from 2.57 to 4.64 Å", "S–Zr from 2.57 to 4.39 Å"], "largest_move_of_a_sheet_atom_A": 1.31, "cell_moment_muB": {"r²SCAN+rVV10": 2.0, "HSE06+rVV10": 2.0, "rev-vdW-DF2": 2.0, "RPBE": 2.0}, "about_the_moments": "On the finer k-mesh r²SCAN+rVV10 gives the cell 1.11 μB, so these moments, and the splitting of any levels, come partly from the coarser one.", "highest_filled_and_lowest_empty_level_from_the_upper_vacuum_eV": {"r²SCAN+rVV10": [-5.3, -5.17], "HSE06+rVV10": [-5.34, -5.02]}, "energy_of_bending_the_sheet_alone_eV": 4.39}, "path": {"about": "From above to below, in r²SCAN+rVV10, without the finer mesh. Energies count from the landing from above, and the images' include the smearing's entropy.", "steps": [{"minimum_eV": 0.0, "height_A": 3.64, "nearest_neighbours_A": {"S": [2.98, 2.98, 2.98]}}, {"hop": "climbed", "top_eV": 3.56, "images_height_A": [3.64, 3.81, 2.65, 1.18, 0.02, -1.28, -2.4, -3.88, -3.64], "images_eV": [0.0, 0.16, 0.99, 2.85, 3.6, 2.74, 1.21, 0.14, 0.0], "images_cell_moment_muB": [0, 0, 0, 0, 0, 0, 0, 0, 0]}, {"minimum_eV": 0.0, "height_A": -3.64, "nearest_neighbours_A": {"S": [2.98, 2.98, 2.98]}}]}, "structures": {"about": "Cartesian positions in Å, from r²SCAN+rVV10, of the guest and of 24 of the sheet's atoms about its way.", "cell": [[14.714, 0.0, 0.0], [-7.357, 12.742, 0.0], [0.0, 0.0, 17.0]], "empty": ["Zr -0.92 1.59 0.00", "S 0.92 0.53 1.44", "S -0.92 -0.53 -1.44", "S -0.92 3.72 1.44", "S -2.76 2.65 -1.44", "Zr 0.92 -1.59 0.00", "S 2.76 -2.65 1.44", "S 0.92 -3.72 -1.44", "Zr 2.76 1.59 0.00", "S 4.60 0.53 1.44", "S 2.76 -0.53 -1.44", "Zr 0.92 4.78 0.00", "S 2.76 3.72 1.44", "S 0.92 2.65 -1.44", "Zr 4.60 -1.59 0.00", "S 4.60 2.65 -1.44", "S -4.60 -2.65 1.44", "Zr -4.60 1.59 0.00", "S -2.76 0.53 1.44", "S -4.60 -0.53 -1.44", "Zr -0.92 -4.78 0.00", "Zr -2.76 -1.59 0.00", "S -0.92 -2.65 1.44", "S -2.76 -3.72 -1.44"], "landing_from_above": ["Cd -0.92 -0.52 3.57", "Zr -0.92 1.61 -0.11", "S 0.87 0.50 1.41", "S -0.92 -0.53 -1.52", "S -0.92 3.68 1.42", "S -2.80 2.67 -1.45", "Zr 0.93 -1.60 -0.11", "S 2.73 -2.64 1.42", "S 0.91 -3.76 -1.45", "Zr 2.75 1.59 0.07", "S 4.60 0.52 1.47", "S 2.79 -0.50 -1.45", "Zr 0.92 4.78 0.00", "S 2.75 3.73 1.47", "S 0.96 2.67 -1.45", "Zr 4.60 -1.59 0.00", "S 4.59 2.65 -1.41", "S -4.57 -2.63 1.42", "Zr -4.59 1.59 0.07", "S -2.71 0.50 1.41", "S -4.63 -0.50 -1.45", "Zr -0.92 -4.77 0.08", "Zr -2.77 -1.60 -0.11", "S -0.92 -2.59 1.42", "S -2.75 -3.76 -1.45"], "top_of_the_path": ["Cd 0.08 0.16 0.05", "Zr -1.47 2.09 -1.08", "S 1.30 0.23 2.15", "S -1.19 -0.28 -2.03", "S -1.10 3.54 0.99", "S -3.35 3.06 -2.12", "Zr 1.40 -2.09 1.02", "S 3.30 -3.04 2.03", "S 1.06 -3.53 -1.05", "Zr 2.90 1.52 0.52", "S 4.82 0.45 1.73", "S 2.62 -0.74 -0.80", "Zr 0.87 4.74 -0.02", "S 2.66 3.78 1.60", "S 1.07 2.42 -1.30", "Zr 4.79 -1.69 0.24", "S 4.49 2.55 -1.19", "S -4.50 -2.56 1.21", "Zr -4.79 1.70 -0.26", "S -2.63 0.77 0.81", "S -4.75 -0.50 -1.71", "Zr -0.88 -4.72 0.07", "Zr -2.80 -1.51 -0.42", "S -1.09 -2.48 1.40", "S -2.65 -3.77 -1.56"]}, "notes_on_the_results": {"doubts": ["The finer k-mesh moved r²SCAN+rVV10's binding energy from 0.35 to 0.30 eV, so it probably depends on the cell's size too.", "The finer k-mesh moved r²SCAN+rVV10's barrier from 3.56 to 4.01 eV, so it probably depends on the cell's size too."]}, "run_times": ["relaxation with r²SCAN+rVV10 in our DFT code (3 atoms): 7 s on 8 vCPUs (AMD EPYC).", "starting structures, relaxed by the learned potential PET-MAD-S 1.6 (48 atoms): 31 s on 4 vCPUs (AMD EPYC).", "r²SCAN+rVV10 relaxations in our DFT code, with searches for lower electronic states, 6 runs (48 to 49 atoms): 28 to 510 s each on 16 vCPUs (AMD EPYC, Intel Xeon).", "a search for resting places and paths, by the learned potential PET-MAD-S 1.6 (49 atoms): 508 s on 8 vCPUs (Intel Xeon).", "r²SCAN+rVV10 climbing elastic band in our DFT code, with a search for lower electronic states at its top (49 atoms): 799 s on 16 vCPUs (Intel Xeon).", "single points in our DFT code, with searches for lower electronic states, by r²SCAN+rVV10, rev-vdW-DF2, RPBE, 4 runs (1 to 49 atoms): 16 to 345 s each on 16 vCPUs (AMD EPYC).", "HSE06+rVV10 single point in our DFT code, started from r²SCAN+rVV10's, with searches for lower electronic states, 3 runs (1 to 49 atoms): 13 to 28 s each on one H100.", "single points in our DFT code, with searches for lower electronic states, by r²SCAN+rVV10 (48 atoms): 38 s on 16 vCPUs (AMD EPYC 9755).", "HSE06+rVV10 single point in our DFT code, started from r²SCAN+rVV10's, with searches for lower electronic states (48 atoms): 23 s on one H200.", "r²SCAN+rVV10 relaxation of the solid metal in our DFT code (2 atoms): 7 s on 8 vCPUs (AMD EPYC)."]}